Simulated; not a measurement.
{"formula": "C7H5N3O", "space_group": "P2_1/c", "property": "Bader charges", "method": {"name": "r²SCAN+rVV10, with Bader's analysis of the density", "program": "our DFT code", "known_error": "In our tests on over 100 crystals, our DFT code's and VASP's mean charges of an element differed by 0.01 e in the median, and by about 0.3 e at most, in perchlorates, where our DFT code's match a calculation with all the electrons."}, "notes": ["Sites are numbered by element in the order of the structure's list, and are given only where an element's atoms differ by 0.05 e or more.", "A Bader charge is not an oxidation state: in a salt it's usually smaller, and in an alloy it also counts how the atoms share the space.", "Our own script averages the atoms' charges, and gives any maximum of the density on a bond between two like atoms of a non-metal or metalloid to those atoms.", "The remaining notes are on the crystal's structure and ground state.", "In a crystal of molecules, the gap in r²SCAN+rVV10 was typically 35 to 45% narrower than by G₀W₀ in our tests."], "values": {"mean_charges_e": {"C": 0.4, "H": 0.21, "O": -0.74, "N": -1.03}, "charges_of_unlike_sites_e": {"C1": 0.55, "C2": 0.54, "C3": 0.95, "C4": 0.0, "C5": 0.01, "C6": 0.75, "C7": -0.01, "H1": 0.11, "H2": 0.09, "H3": 0.12, "H4": 0.63, "H5": 0.1, "N1": -1.24, "N2": -1.34, "N3": -0.53}, "mean_basin_volumes_Å3": {"C": 9.5, "H": 5.4, "O": 15.5, "N": 16.7}}, "structure": {"cell": {"a": 3.636, "b": 16.937, "c": 10.485, "beta": 95.47}, "sites": [["C", "4e", 0.0217, 0.1889, 0.1369], ["C", "4e", 0.0559, 0.0578, 0.194], ["C", "4e", 0.1305, 0.1471, 0.6854], ["C", "4e", 0.2164, 0.2124, 0.2514], ["C", "4e", 0.257, 0.0757, 0.3099], ["C", "4e", 0.2876, 0.2036, 0.7762], ["C", "4e", 0.3371, 0.1537, 0.3395], ["H", "4e", 0.02, 0.4975, 0.3312], ["H", "4e", 0.0771, 0.7316, 0.4354], ["H", "4e", 0.3431, 0.0287, 0.3761], ["H", "4e", 0.3001, 0.6008, 0.5195], ["H", "4e", 0.4911, 0.1689, 0.4296], ["O", "4e", 0.4651, 0.604, 0.6067], ["N", "4e", -0.0063, 0.1035, 0.6103], ["N", "4e", 0.0579, 0.6135, 0.3909], ["N", "4e", 0.4866, 0.1822, 0.8795]], "relaxed_in": "r²SCAN+rVV10", "starting_structure": "a measured one from the Crystallography Open Database"}, "ground_state": {"method": "r²SCAN+rVV10", "program": "our DFT code", "energy_above_hull_meV_per_atom": 383, "magnetic_order": "none"}, "notes_on_the_results": {"notes": ["The remaining notes are on the crystal's structure and ground state.", "Its volume ends 8% smaller than in the measured structure from which it began. The calculation leaves out thermal and zero-point expansion."]}, "run_times": {"this_property": ["Our DFT code, r²SCAN+rVV10 single point with Bader charges (64 atoms, 72 k-points): 48 s on 16 vCPUs (Intel Xeon)."]}}